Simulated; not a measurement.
{"fragment": "CH2CH", "formula": "C2H3", "face": "Ru(10-15)", "about": "Part of a network of reactions for the thermal atomic layer deposition of Ru on itself. The slab was cut from the crystal at rev-vdW-DF2's lattice (a = 2.711, c = 4.276 Å), and is 7.2 Å thick, with its lowest 50% of atoms held. It has narrow (0001) terraces, between steps of both close-packed sorts. In rev-vdW-DF2's tests of this slab with Cl, CO and an adatom, a finer k-mesh than the energies' moved an energy of adsorption by up to 0.01 eV (0.6%), a wider cell (where the site was the same) by 0.01 eV (0.6%), and more held layers by 0.13 eV (7.0%), where the percentages are of those energies' mean size.", "method": "Plane-wave PAW DFT. rev-vdW-DF2 made the structures and vibrations, from starts that learned potentials proposed, and r²SCAN+rVV10, optB88-vdW and RPBE are single points on those structures. optB88-vdW is close kin to rev-vdW-DF2, so their agreement shows little, and RPBE has no dispersion, so it binds large fragments too weakly. A star marks what is adsorbed. Each fragment is alone in its cell on a clean face, where a film that grows is crowded and rough. Energies are electronic, with no zero-point energy unless they say so. The slab is Ru80, with its lowest 40 atoms held, in a cell of 1.35 nm² by 22.5 Å, with a dipole correction. Its k-mesh is 2×2 shifted for structures and 3×3 for energies, which are extrapolated from a Gaussian smearing of 0.2 eV. Each energy had a search for lower electronic states. rev-vdW-DF2's also tested for a magnet, and the other methods have spin only where it found one. Free molecules and solids were relaxed in rev-vdW-DF2 too, in cells and meshes of their own, and each method has one cutoff for them and the slab. Atoms count as bonded within 1.22 times the sum of their covalent radii plus 0.1 Å, and hollows of different stacking aren't told apart. Wavenumbers are with the slab held still, so by the reduced mass the stretch of a bond to one of its atoms is too low, by up to about half where that atom is much the lighter.", "search": "The learned potential PET-MAD relaxed 40 starts, which were made by docking it at random sites. It then tried 16 changes to the lowest. Another learned potential relaxed 96 more starts. DFT relaxed 5 of the proposed structures.", "known_errors": ["Against 9 binding energies of H, O and small molecules on Ru, Rh and Ir, derived from measurements, the mean absolute error was 0.33 eV (29% of the mean size) in rev-vdW-DF2, 0.49 (43%) in r²SCAN+rVV10, 0.33 (29%) in optB88-vdW and 0.29 (25%) in RPBE. In rev-vdW-DF2, all of them were too strong. RPBE's error is mostly that of NH₃ and two alkanes, which it binds too weakly or not at all. In rev-vdW-DF2, 7 differences between them of over 0.2 eV (0.61 on average) were 25% off, and 100% had the right sign. So rev-vdW-DF2 missed our pass mark (0.2 eV and 25%, with differences under 50% off and 85% right in sign). Trends between faces are barely tested. No measured case had a halogen, a precursor or a large ligand, or was on Mo or a compound.", "A random 75 early fragments were searched again, about three times as hard and from another seed. In rev-vdW-DF2 that found a state over 0.1 eV lower (3% of a mean formation energy) in 6 of them, by at most 0.8 eV. The larger ones among them had had about 50 to 65 starts on PET-MAD, where later ones have 112."], "first_starts_that_became_something_else_on_PET-MAD": {"C2H2* + H*": 1}, "formation_energy_eV": {"reaction": "2 CH4(g) → CH2CH* + 2.5 H2(g)", "rev-vdW-DF2": 1.14, "r²SCAN+rVV10": 1.18, "optB88-vdW": 1.34, "RPBE": 2.16, "range": "1.02 eV, 70% of their mean size (0.20 eV without RPBE)", "signs": "agree"}, "in_rev-vdW-DF2": {"bonded": "C to 3 Ru; H to 1 Ru (×2); C to 2 Ru", "bonds_to_the_slab_Å": {"C1–Ru(s)": [2.09, 2.1, 2.15], "H2–Ru(s)": [1.82], "C3–Ru(s)": [2.15, 2.34], "H4–Ru(s)": [1.95]}, "own_bonds_Å": {"C1–H2": 1.22, "C1–C3": 1.49, "C3–H4": 1.17, "C3–H5": 1.11}, "bader_charge_e": -0.65, "bader_charges_e": {"C1": -0.43, "H2": -0.01, "C3": -0.25, "H4": -0.02, "H5": 0.06}, "work_function_eV": {"clean": 4.87, "with_it": 4.67}, "d_band_centre_of_the_bonded_atoms_when_clean_eV": -1.45, "largest_move_of_a_slab_atom_Å": 0.08, "wavenumbers_cm-1": "223 297 338 404 471 506 554 906 984 1037 1365 1378 1909 2200 2907", "poses_and_their_eV_above_it_on_the_structures_mesh": [["C to 3 Ru; H to 1 Ru (×2); C to 2 Ru", 0.0], ["C to 2 Ru (×2); H to 1 Ru", 0.04], ["C to 2 Ru; C to 1 Ru", 0.04], ["C to 3 Ru; H to 1 Ru; C to 1 Ru", 0.09], ["C to 2 Ru; C to 1 Ru", 0.14]], "structure_Å": "C1 0.00 0.00 0.10; H2 -0.98 -0.11 0.81; C3 1.17 0.00 1.01; H4 1.38 1.07 1.44; H5 1.08 -0.60 1.93; Ru(s) 0.42 -1.36 -1.45; Ru(s) 0.12 1.41 -1.44; Ru(s) -1.99 -0.22 -0.71; Ru(s) 2.70 -1.02 -0.11; Ru(s) 2.44 1.63 -0.10"}, "run_times": ["a search for a fragment's poses with the learned potential PET-MAD (85 atoms): 174 s on 16 vCPUs (Intel Xeon).", "relaxations with a learned potential, and not DFT (85 atoms): 8 s on one shared H100.", "rev-vdW-DF2 relaxation of a slab, 6 runs (80 to 85 atoms): 45 to 314 s each on 16 vCPUs (AMD EPYC, Intel Xeon).", "rev-vdW-DF2 single point on a slab, with a search for lower electronic states, 4 runs (80 to 85 atoms): 29 to 524 s each on 16 vCPUs (AMD EPYC).", "r²SCAN+rVV10 single point on a slab, with a search for lower electronic states, 2 runs (80 to 85 atoms): 156 to 181 s each on 16 vCPUs (AMD EPYC).", "optB88-vdW single point on a slab, with a search for lower electronic states, 2 runs (80 to 85 atoms): 54 s each on 16 vCPUs (AMD EPYC).", "RPBE single point on a slab, with a search for lower electronic states, 2 runs (80 to 85 atoms): 37 to 59 s each on 16 vCPUs (AMD EPYC).", "rev-vdW-DF2 force constants of an adsorbate by finite differences in the DFT code (85 atoms): 1,983 s on 16 vCPUs (Intel Xeon)."]}